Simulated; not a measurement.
{"title": "The resistivity that dilute N adds to Pt2Si", "method": "Plane-wave PAW DFT in our DFT code, at 570 eV with a Fermi–Dirac smearing of 0.1 eV. In a small cell of 81 sites, r²SCAN relaxed each defect from one or more shaken starts with no symmetry, and the lowest end was searched for lower electronic and magnetic states in each functional but LAK, which is run without spin, and only where r²SCAN finds no moment. A moment that gains under 0.01 eV is dropped. That form, and up to two within 0.2 eV of it, were then relaxed with their symmetry held in a large cell of 216 sites at the crystal's own lattice, which chose between them. The resistivity is that of a lone defect in the infinite metal, to all orders in the large cell's self-consistent potential (on 3×3×3 k-points), and is averaged over its equivalent sites and orientations. One at.% is one defect for each 100 of the crystal's atoms. At the Si site, a separate search in that small cell began with the guest in holes beside the empty site, or in the place of an unlike neighbour that had moved onto it. A few of its lowest new ends were further starts, and were ranked in the large cell too. One is taken if it's lower by about 0.02 eV or more. At the Si site, a lower form of another sort, with the guest well off that site or a host atom off its own, is given separately, as a pair. Its gain is from the final runs, while the energies of the next lowest ends are the relaxations', so the two can differ. PBEsol, RPBE and LAK take the same structure, scaled to their own volume of the crystal. It's the cold, dilute limit, with no phonons, clusters or Kondo effect, and with no spin–orbit coupling unless that is named.", "our tests": "In our r²SCAN tests on about ten symmetric defects in six good metals, a denser mesh or a smearing of 0.04 eV changed the resistivity by at most 2%, and a cell of half the size by at most 4% (or 5% for one very weak scatterer). On 28 impurities' places, about twice as many fresh starts of the same kinds found nothing lower by more than about 0.01 eV, but other kinds of start often did. The functionals' spread is no bound on the error. Every guest between the sites also had a separate search, which began with it in a host atom's place. That found a lower form for about one in twelve, all in compounds, and their records give that form or tell of it. About half of all the guests between the sites also had a wider search in VASP, which led to a form lower than ours for about 4% of them, so some of the rest probably have one too. Where H, B, C, N, O, F, P, S, Cl or Ar stands for a host atom, it was also searched from farther off that site. That found a lower form or pair at about one site in five, as their records say. Other guests had that search only in a few roomy hosts. About 600 of the searched sites also had a wider search in VASP, which led to a still lower form or pair at about 4% of them, so some of the rest probably have one too.", "lab check": "This method passed its lab check on elemental metals. The main method differed from the measured residual resistivities of 67 solutes and vacancies, in 12 elemental metals, by 30% on average, where our limit for passing is 35%. The 6 vacancies were off by a factor of 1.6 on average (5 too high), and the 12 solutes in cobalt by a factor of 1.6 on average (11 too low). The worst was a magnetic solute, too low by a factor of 4.9 in r²SCAN, but within a quarter in three other functionals. The main method differed from 6 less certain values, among them Ru's only two, by a factor of 2.3 on average. We found no measurement for Rh, Ir or a compound.", "host": {"formula": "Pt2Si", "structure": "space group I4/mmm", "space group": "I4/mmm (139)", "a, b and c in r²SCAN, Å": [3.945, 3.945, 5.954]}, "defects": [{"defect": "N between the sites", "the added resistivity in the dilute limit, in µΩ·cm per at.%, as a mean over directions": {"r²SCAN": 19.9, "PBEsol": 19.8, "RPBE": 20.1, "LAK": 20.1}, "the methods' range, as % of their mean": 2, "that resistivity along each axis, in r²SCAN": {"a": 24.3, "c": 11.2}, "that resistivity from the small cell, in r²SCAN": {"relaxed": 20.3, "relaxed, with spin–orbit coupling": 23.1}, "the relaxed defect, in r²SCAN": {"nearest atoms' distances from it, Å (and those of their sites in the perfect crystal)": ["1 Si at 1.71 (1.16)", "2 Pt at 2.13 (1.93)"], "largest move of a host atom, Å": 0.56, "swelling of the crystal at a fixed number of sites, Å³, from the stress": 10.9, "Bader charge, e": -1.4, "host atoms' median Bader charges, e": {"Si": 1.61, "Pt": -0.8}}, "search": {"starts": 7, "of which ended in this form": 3, "next lowest ends, in r²SCAN": [{"eV higher, in the large cell": 0.03, "nearest atoms": {"Si": 2, "Pt": 2}, "shortest distance, Å": 1.77}, {"eV higher, in the small cell": 0.66, "nearest atoms": {"Si": 1, "Pt": 4}, "shortest distance, Å": 1.69}, {"eV higher, in the small cell": 1.74, "nearest atoms": {"Pt": 8, "Si": 1}, "shortest distance, Å": 2.27}]}, "doubts": ["Some of these results are doubtful; see the notes after them."], "notes_on_the_results": {"doubts": ["Another form lies within 0.04 eV, and may be the real one."]}}, {"defect": "N off the middle of the Si site", "the added resistivity in the dilute limit, in µΩ·cm per at.%, as a mean over directions": {"r²SCAN": 11.5, "PBEsol": 11.2, "RPBE": 12.1, "LAK": 12.0}, "the methods' range, as % of their mean": 8, "that resistivity along each axis, in r²SCAN": {"a": 14.8, "c": 4.97}, "that resistivity from the small cell, in r²SCAN": {"relaxed": 11.4, "with the host's atoms left on their sites": 12.4, "relaxed, with spin–orbit coupling": 13.9}, "the relaxed defect, in r²SCAN": {"nearest atoms' distances from it, Å (and those of their sites in the perfect crystal)": ["4 Pt at 2.07 (2.09)"], "largest move of a host atom, Å": 0.07, "distance from the site's middle, Å": 0.8, "swelling of the crystal at a fixed number of sites, Å³, from the stress": -1.8, "Bader charge, e": -0.79, "host atoms' median Bader charges, e": {"Si": 1.6, "Pt": -0.8}}, "search": {"starts": 9, "of which ended in this form": 2, "next lowest ends, in r²SCAN": [{"eV higher, in the large cell": 0.1, "nearest atoms": {"Pt": 4}, "shortest distance, Å": 2.12}, {"eV higher, in the large cell": 0.1, "nearest atoms": {"Pt": 4}, "shortest distance, Å": 2.12}, {"eV higher, in the small cell": 0.08, "nearest atoms": {"Pt": 4}, "shortest distance, Å": 2.04}]}, "doubts": ["Some of these results are doubtful; see the notes after them."], "notes_on_the_results": {"doubts": ["Spin–orbit coupling, which these values lack, raises the small cell's by 22%.", "In r²SCAN it's only metastable, since the same atoms are 0.55 eV lower as a pair: N in a hole 2.4 Å from a vacancy on the Si site."]}}, {"defect": "N begun on the Pt site, with a host atom displaced", "the added resistivity in the dilute limit, in µΩ·cm per at.%, as a mean over directions": {"r²SCAN": 19.6, "PBEsol": 19.7, "RPBE": 20.0, "LAK": 19.8}, "the methods' range, as % of their mean": 2, "that resistivity along each axis, in r²SCAN": {"a": 24.9, "c": 9.08}, "that resistivity from the small cell, in r²SCAN": {"relaxed": 19.4, "with the host's atoms left on their sites": 18.2, "relaxed, with spin–orbit coupling": 21.9}, "the relaxed defect, in r²SCAN": {"nearest atoms' distances from it, Å (and those of their sites in the perfect crystal)": ["1 Si at 1.74 (1.61)", "1 Si at 1.81 (3.09)"], "largest move of a host atom, Å": 1.29, "distance from the site's middle, Å": 0.93, "swelling of the crystal at a fixed number of sites, Å³, from the stress": -3.5, "Bader charge, e": -1.81, "host atoms' median Bader charges, e": {"Si": 1.6, "Pt": -0.8}}, "search": {"starts": 6, "of which ended in this form": 2, "next lowest ends, in r²SCAN": [{"eV higher, in the large cell": 0.09, "nearest atoms": {"Si": 2}, "shortest distance, Å": 1.73}, {"eV higher, in the large cell": 0.09, "nearest atoms": {"Si": 2, "Pt": 1}, "shortest distance, Å": 1.72}]}, "doubts": ["Some of these results are doubtful; see the notes after them."], "notes_on_the_results": {"doubts": ["A host atom has moved 1.29 Å from its site, so the name says only how the defect began, and the method is less reliable for it."]}}], "lower pairs": [{"defect": "N in a hole 2.4 Å from a vacancy on the Si site", "the added resistivity in the dilute limit, in µΩ·cm per at.%, as a mean over directions": {"r²SCAN": 25.2, "PBEsol": 24.9, "RPBE": 25.7, "LAK": 25.7}, "the methods' range, as % of their mean": 3, "its energy less that of N off the middle of the Si site, which has the same atoms, eV": {"r²SCAN": -0.55, "PBEsol": -0.33, "RPBE": -0.58}, "that resistivity along each axis, in r²SCAN": {"a": 31.8, "c": 12.1}, "that resistivity from the small cell, in r²SCAN": {"relaxed": 25.0, "with the host's atoms left on their sites": 14.9, "relaxed, with spin–orbit coupling": 27.4}, "the relaxed defect, in r²SCAN": {"nearest atoms' distances from it, Å (and those of their sites in the perfect crystal)": ["1 Si at 1.71 (1.52)", "2 Pt at 1.94 (1.56)"], "largest move of a host atom, Å": 0.39, "distance from the site's middle, Å": 2.43, "swelling of the crystal at a fixed number of sites, Å³, from the stress": 3.0, "Bader charge, e": -1.33, "host atoms' median Bader charges, e": {"Si": 1.61, "Pt": -0.8}}, "search": {"starts": 10, "of which ended in this form": 1, "next lowest ends, in r²SCAN": [{"eV higher, in the large cell": 0.56, "nearest atoms": {"Pt": 4}, "shortest distance, Å": 2.07}]}}], "where it sits": {"about": "Each place's energy over the lowest one's, in eV, with any host atom that it replaces returned to the crystal. Vibrations are left out, and this doesn't say how much dissolves. The energies depend on the host's chemical potentials, and are given at the two outer bounds, where one of its own point defects costs nothing. A compound that forms a second phase first can stop an eV or more short of either. A functional is left out if those defects lack it, or if in it they would form by themselves. A place that is lowest at both bounds is lowest at any composition, and otherwise these don't settle it.", "at the bound that is rich in Pt": {"between the sites": {"r²SCAN": 0.26, "PBEsol": 0.19, "RPBE": 0.31}, "off the middle of the Si site": {"r²SCAN": 0.55, "PBEsol": 0.33, "RPBE": 0.58}, "begun on the Pt site, with a host atom displaced": {"r²SCAN": 0.12, "PBEsol": 0.25, "RPBE": 0.21}, "in a hole 2.4 Å from a vacancy on the Si site": {"r²SCAN": 0.0, "PBEsol": 0.0, "RPBE": 0.0}}, "at the bound that is rich in Si": {"between the sites": {"r²SCAN": 1.67, "PBEsol": 1.49, "RPBE": 1.49}, "off the middle of the Si site": {"r²SCAN": 5.01, "PBEsol": 4.71, "RPBE": 4.53}, "begun on the Pt site, with a host atom displaced": {"r²SCAN": 0.0, "PBEsol": 0.0, "RPBE": 0.0}, "in a hole 2.4 Å from a vacancy on the Si site": {"r²SCAN": 4.46, "PBEsol": 4.38, "RPBE": 3.95}}, "halfway between those": {"between the sites": {"r²SCAN": 0.9, "PBEsol": 0.72, "RPBE": 0.79}, "off the middle of the Si site": {"r²SCAN": 2.72, "PBEsol": 2.39, "RPBE": 2.45}, "begun on the Pt site, with a host atom displaced": {"r²SCAN": 0.0, "PBEsol": 0.0, "RPBE": 0.0}, "in a hole 2.4 Å from a vacancy on the Si site": {"r²SCAN": 2.17, "PBEsol": 2.06, "RPBE": 1.87}}}, "series": ["The resistivity of N between the sites in conductors for wiring", "The resistivity of foreign atoms between the sites of Pt2Si", "The resistivity of N in place of an atom in conductors for wiring", "The resistivity of foreign atoms on the Si site of Pt2Si", "The resistivity of foreign atoms on the Pt site of Pt2Si", "The resistivity of N paired with a vacancy or a displaced atom in conductors for wiring"], "structures, in r²SCAN": {"crystal": {"primitive vectors, Å": [[-3.9455, 0.0, 0.0], [0.0, 3.9455, 0.0], [1.9727, -1.9727, -2.9772]], "atoms, Å": ["Si 0 0 0", "Pt -1.9727 0 -1.4886", "Pt 0 1.9727 -1.4886"], "supercell, in primitive vectors": [[-3, -3, 0], [-3, 3, 0], [-5, -2, -4]]}, "N between the sites": {"place in the crystal, Å": [-0.939, 3.268, 0.0], "nearest atoms, from there": ["N 0 0 0", "Si 1.312 1.093 0", "Pt -1.009 0.677 1.749", "Pt -1.009 0.677 -1.749", "Pt 0.963 -1.303 1.628", "Pt 0.963 -1.303 -1.628", "Si -2.938 0.679 0", "Pt 0.948 2.694 1.685", "Pt 0.948 2.694 -1.685", "Si 0.946 -3.204 0", "Pt 2.945 0.685 1.642", "Pt 2.945 0.685 -1.642", "Si -1.049 -1.347 -3.06", "Si -1.049 -1.347 3.06", "Pt -2.988 -1.28 1.5", "Pt -2.988 -1.28 -1.5", "Pt -1.022 -3.256 1.495", "Pt -1.022 -3.256 -1.495", "Si -1.074 2.68 -3.074", "Si -1.074 2.68 3.074", "Pt -2.994 2.639 1.498", "Pt -2.994 2.639 -1.498", "Si -2.985 -3.237 0", "Si 2.912 -1.331 -3.046", "Si 2.912 -1.331 3.046", "Pt 2.914 -3.266 1.496", "Pt 2.914 -3.266 -1.496"]}, "N off the middle of the Si site": {"place in the crystal, Å": [0.0, 0.0, 0.0], "nearest atoms, from there": ["N 0 0 0.797", "Pt -1.974 0 1.421", "Pt 0 1.974 1.421", "Pt 0 -1.974 1.421", "Pt 1.974 0 1.421", "Pt 0 -1.97 -1.525", "Pt 1.97 0 -1.525", "Pt -1.97 0 -1.525", "Pt 0 1.97 -1.525", "Si -3.932 0 -0.044", "Si 0 3.932 -0.044", "Si 0 -3.932 -0.044", "Si 3.932 0 -0.044", "Si -1.953 1.953 -2.963", "Si -1.953 -1.953 -2.963", "Si 1.953 -1.953 -2.963", "Si 1.953 1.953 -2.963", "Si -1.971 -1.971 2.972", "Si -1.971 1.971 2.972", "Si 1.971 1.971 2.972", "Si 1.971 -1.971 2.972"]}, "N begun on the Pt site, with a host atom displaced": {"place in the crystal, Å": [-1.973, 0.0, -1.489], "nearest atoms, from there": ["N -0.881 0 0.3", "Si 0.843 0 0.862", "Si 0.028 1.971 -1.51", "Si 0.028 -1.971 -1.51", "Si -1.963 0 1.664", "Pt 1.923 -1.92 0.027", "Pt 1.923 1.92 0.027", "Pt -1.984 1.927 -0.053", "Pt -1.984 -1.927 -0.053", "Pt 0.012 0 -2.986", "Pt 0.079 0 3.142", "Pt 3.911 0 0.043", "Pt -0.01 3.935 -0.001", "Pt -0.01 -3.935 -0.001", "Pt -3.983 0 0.028", "Pt 1.978 1.956 2.949", "Pt 1.978 -1.956 2.949", "Pt -1.967 1.965 -2.991", "Pt -1.967 -1.965 -2.991", "Pt 1.992 -1.975 -2.97", "Pt 1.992 1.975 -2.97", "Pt -1.969 -1.984 3.016", "Pt -1.969 1.984 3.016", "Si -1.972 3.902 1.472", "Si -1.972 -3.902 1.472"]}, "N in a hole 2.4 Å from a vacancy on the Si site": {"place of the site that lost its atom, Å": [0.0, 0.0, 0.0], "nearest atoms, from there": ["Pt 1.92 0 1.45", "Pt 1.92 0 -1.45", "N -2.428 0 0", "Pt -0.004 1.947 1.508", "Pt -0.004 -1.947 1.508", "Pt -0.004 -1.947 -1.508", "Pt -0.004 1.947 -1.508", "Pt -1.912 0 1.874", "Pt -1.912 0 -1.874", "Si -0.019 3.858 0", "Si -0.019 -3.858 0", "Si 3.873 0 0", "Si 1.946 -1.95 -2.932", "Si 1.946 1.95 -2.932", "Si 1.946 1.95 2.932", "Si 1.946 -1.95 2.932", "Si -4.139 0 0", "Si -1.942 2.041 -3.061", "Si -1.942 -2.041 -3.061", "Si -1.942 -2.041 3.061", "Si -1.942 2.041 3.061", "Pt -3.952 -1.965 1.592", "Pt -3.952 1.965 1.592", "Pt -3.952 1.965 -1.592", "Pt -3.952 -1.965 -1.592"]}}, "run_times": ["r²SCAN relaxation of the perfect crystal in our DFT code (3 atoms): 18 s on 8 vCPUs (AMD EPYC).", "r²SCAN relaxations from several starts, without symmetry, in our DFT code, 4 runs (81 to 82 atoms): 1,304 to 4,639 s each on 16 vCPUs (AMD EPYC, Intel Xeon, Intel Xeon 6975P-C).", "r²SCAN relaxation in our DFT code, 4 runs (216 to 217 atoms): 837 to 1,221 s each on 16 vCPUs (AMD EPYC 9755, Intel Xeon).", "r²SCAN relaxation in our DFT code, in which at least one calculation stopped for want of memory, 5 runs: 1,040 to 2,361 s each on 16 vCPUs (AMD EPYC, AMD EPYC 9755, Intel Xeon).", "r²SCAN relaxation in our DFT code, 5 runs (216 to 217 atoms): 33 to 50 s each on one H100.", "r²SCAN search for lower electronic states in our DFT code, 4 runs (81 to 82 atoms): 444 to 773 s each on 16 vCPUs (AMD EPYC, AMD EPYC 9R45, Intel Xeon, Intel Xeon 6975P-C).", "PBEsol stresses of the perfect crystal, for its volume, in our DFT code (3 atoms): 26 s on 8 vCPUs (AMD EPYC).", "PBEsol search for lower electronic states in our DFT code, 4 runs (81 to 82 atoms): 312 to 492 s each on 16 vCPUs (AMD EPYC, Intel Xeon).", "RPBE stresses of the perfect crystal, for its volume, in our DFT code (3 atoms): 25 s on 8 vCPUs (AMD EPYC).", "RPBE search for lower electronic states in our DFT code, 4 runs (81 to 82 atoms): 208 to 523 s each on 16 vCPUs (AMD EPYC, Intel Xeon 6975P-C).", "r²SCAN residual resistivity in our DFT code, in which at least one calculation stopped for want of memory, 2 runs: 831 to 836 s each on 16 vCPUs (AMD EPYC, Intel Xeon 6975P-C).", "r²SCAN residual resistivity in our DFT code, 2 runs (216 to 217 atoms): 34 to 36 s each on one H100.", "PBEsol residual resistivity in our DFT code, in which at least one calculation stopped for want of memory, 3 runs: 439 to 924 s each on 16 vCPUs (AMD EPYC 9755, Intel Xeon, Intel Xeon 6975P-C).", "PBEsol residual resistivity in our DFT code, 3 runs (216 to 217 atoms): 23 to 29 s each on one H100.", "RPBE residual resistivity in our DFT code, in which at least one calculation stopped for want of memory, 3 runs: 255 to 1,242 s each on 16 vCPUs (AMD EPYC, Intel Xeon).", "RPBE residual resistivity in our DFT code, 3 runs (216 to 217 atoms): 23 to 31 s each on one H100.", "LAK stresses of the perfect crystal, for its volume, in our DFT code (3 atoms): 37 s on 8 vCPUs (AMD EPYC).", "LAK residual resistivity in our DFT code, in which at least one calculation stopped for want of memory, 4 runs: 350 to 1,027 s each on 16 vCPUs (AMD EPYC, Intel Xeon, Intel Xeon 6975P-C).", "LAK residual resistivity in our DFT code, 4 runs (216 to 217 atoms): 27 to 39 s each on one H100.", "r²SCAN residual resistivity in our DFT code, 9 runs (81 to 216 atoms): 77 to 751 s each on 16 vCPUs (AMD EPYC, AMD EPYC 9755, Intel Xeon 6975P-C).", "r²SCAN+SOC residual resistivity in our DFT code, in which at least one calculation stopped for want of memory, 3 runs: 823 to 1,800 s each on 16 vCPUs (Intel Xeon).", "r²SCAN+SOC residual resistivity in our DFT code, 3 runs (81 to 82 atoms): 35 to 47 s each on one H100.", "r²SCAN single point on the perfect supercell in our DFT code, 2 runs (81 to 216 atoms): 21 to 80 s each on 16 vCPUs (AMD EPYC, Intel Xeon).", "PBEsol single point on the perfect supercell in our DFT code (216 atoms): 33 s on 16 vCPUs (AMD EPYC).", "RPBE single point on the perfect supercell in our DFT code (216 atoms): 37 s on 16 vCPUs (AMD EPYC).", "r²SCAN stresses of the perfect crystal, for its volume, in our DFT code (3 atoms): 28 s on 8 vCPUs (AMD EPYC).", "PBEsol residual resistivity in our DFT code (216 atoms): 532 s on 16 vCPUs (Intel Xeon 6975P-C).", "RPBE residual resistivity in our DFT code (216 atoms): 995 s on 16 vCPUs (Intel Xeon).", "r²SCAN+SOC residual resistivity in our DFT code (81 atoms): 911 s on 16 vCPUs (Intel Xeon 6975P-C)."]}